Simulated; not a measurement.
{"formula": "Mn(O2)F4", "space_group": "P-1", "property": "plasma frequency and Fermi velocity", "method": {"name": "r²SCAN+rVV10", "program": "The DFT code and BoltzTraP2 26.3.1", "known_error": "In our tests on 28 metals, its plasma frequencies missed the measured ones by 13% in the median and were mostly too high, most of all in the magnets Fe and FeSn, at 1.7 and 2.6 times the measured."}, "notes": ["BoltzTraP2 interpolated the bands from 9860 irreducible k-points. The sums over the Fermi surface are at 300 K, without spin–orbit coupling. The plasma frequency is Drude's, unscreened. All electrons are taken to have one mean free path λ, which isn't calculated. Correlations that make electrons heavier are left out.", "These are the figures of the magnetic order that is given, and can change much with that order.", "The remaining notes are on the crystal's structure and ground state.", "A non-collinear magnetic order, of which none was calculated, may be lower.", "r²SCAN+rVV10 can give a metal moments that are too large, or that the real one lacks, and can choose the wrong order."], "caution": "Some of these results are doubtful; see the notes after them.", "values": {"plasma_frequency_eV": 0.9, "rms_fermi_velocity_1e5_m_per_s": 1.14, "resistivity_times_mean_free_path_1e-16_ohm_m2": 77.4, "lowest_plasma_frequency_eV": 0.12, "highest_plasma_frequency_eV": 1.51, "resistivity_times_mean_free_path_along_best_axis_1e-16_ohm_m2": 29.1, "resistivity_times_mean_free_path_along_worst_axis_1e-16_ohm_m2": null, "spin_polarisation_of_current_percent": 100}, "structure": {"cell": {"a": 2.995, "b": 4.758, "c": 6.692, "alpha": 78.98, "beta": 87.16, "gamma": 69.77}, "sites": [["Mn", "1a", 0, 0, 0], ["O", "2i", 0.1639, 0.4347, 0.4544], ["F", "2i", 0.0623, 0.9374, 0.7495], ["F", "2i", 0.3612, 0.2679, 0.937]], "relaxed_in": "r²SCAN+rVV10", "starting_structure": "a calculated one from the Alexandria database"}, "ground_state": {"method": "r²SCAN+rVV10", "program": "dft", "energy_above_hull_meV_per_atom": 77, "magnetic_order": "ferromagnetic", "kind_of_order_is_decided_in_this_method": false}, "notes_on_the_results": {"notes": ["The plasma frequency is 1.51 eV along a, 0.39 at 9° from the normal to the ac plane and 0.12 at 2° from the normal to the ab plane, with a root mean square of 0.90.", "The resistivity times λ is 29.1 × 10⁻¹⁶ Ω m² along a, 254 at 9° from the normal to the ac plane and 2300 normal to the ab plane, with a harmonic mean of 77.4. A product of over 999 isn't given as a value, since it is only rough, and the k-mesh's noise can make it far too low.", "The mean plasma frequency is 0.90 eV for the majority spin and 0.00 eV for the minority spin, which add in squares. In these sums the two spins have 0.30 and 0.00 states per eV and atom. With one relaxation time, the current's spin polarisation is 100%, in favour of the majority spin.", "A plasma frequency under 0.2 eV may be mostly the k-mesh's noise.", "Its free electrons move almost only along one direction. Such a metal often opens a gap by a Peierls distortion, which needs a larger cell or less symmetry than the relaxation allows.", "The remaining notes are on the crystal's structure and ground state.", "The magnetic order is undecided, since the lowest states are too close to rank with confidence.", "The crystal's O₂ or O₃ groups have unpaired electrons, which r²SCAN+rVV10 spreads into a band. The superoxides of K, Rb and Cs are really insulators (Kováčik et al., 2012, arXiv:1206.1423), and this crystal may well be one too."]}, "run_times": {"this_property": ["r²SCAN+rVV10 single point with band energies, 16 runs (7 atoms, 1,152 k-points, spin-polarised): from 23 s (bands at 320 k-points) to 47 s (bands at 1,232 k-points) on 16 vCPUs (AMD EPYC), summing to 9.6 min.", "BoltzTraP2, band interpolation and Boltzmann transport, 2 runs (7 atoms, 2 bands): 2 s (469 irreducible k-points) and 5 s (1,234 irreducible k-points) on 4 vCPUs (Intel Xeon).", "BoltzTraP2, band interpolation and Boltzmann transport, 2 runs (7 atoms, 2 bands): 34 s (3,631 irreducible k-points) and 4.0 min (9,860 irreducible k-points) on 32 vCPUs (AMD EPYC).", "Together these used 5.0 vCPU-hours."]}}